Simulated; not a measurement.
{"formula": "InW3Te3", "space_group": "P6_3/m", "property": "relaxed structure and formation energy", "method": {"name": "r²SCAN+rVV10", "program": "our DFT code"}, "notes": ["A learned potential took the relaxation's first steps, and DFT finished it. No distortion of lower symmetry was looked for, except any that an order of spins or orbitals brings, so the crystal may be unstable against one.", "The values with spin–orbit coupling rest on a further run, with no atom moved. All the others leave it out. In our tests on six compounds, our DFT code and VASP differed by 0.01 eV per atom on average in the coupling's effect on the formation energy.", "The hull is built from a list of measured and predicted phases of these elements, in the same method. Most of those were relaxed by a learned potential and then loosely by DFT, which in a few left the potential's cell as it was.", "In our tests the cohesive energies of 22 transition metals missed by 0.4 eV per atom on average, and a compound carries its elements' errors in proportion.", "The states at the Fermi level are averaged over about 0.1 eV.", "The formation energy is relative to fcc In, bcc W and trigonal Te.", "Our list of phases has no other structure of this formula, so none was compared."], "structure": {"cell": {"a": 9.551, "c": 4.545}, "sites": [["In", "2c", "1/3", "2/3", 0.25], ["W", "6h", 0.0279, 0.1721, 0.25], ["Te", "6h", 0.3733, 0.3114, 0.25]], "relaxed_in": "r²SCAN+rVV10", "before_relaxation": {"source": "a guess, made by putting other elements into another crystal's structure, and relaxing or resizing it with learned potentials", "space_group": "P6_3/m", "cell": {"a": 9.671, "c": 4.54}, "sites": [["In", "2c", "1/3", "2/3", 0.25], ["W", "6h", 0.0321, 0.1718, 0.25], ["Te", "6h", 0.3716, 0.302, 0.25]]}}, "values": {"formation_energy_eV_per_atom": -0.081, "energy_above_hull_meV_per_atom": 106, "cohesive_energy_eV_per_atom": 5.13, "band_gap_eV": 0.0, "states_at_fermi_level_per_eV_per_atom": 0.06, "unenhanced_sommerfeld_coefficient_mJ_per_K2_per_mol_of_atoms": 0.15, "density_g_per_cm3": 9.7, "volume_Å3_per_atom": 25.65, "magnetic_order": "none", "formation_energy_with_spin_orbit_eV_per_atom": -0.056, "band_gap_with_spin_orbit_eV": 0.0, "states_at_fermi_level_with_spin_orbit_per_eV_per_atom": 0.05, "dimensions_of_bonding": 3, "is_polar": false, "nearest_neighbours_Å": {"W–W": 2.65, "W–Te": 2.86, "In–Te": 3.53}, "neighbours": {"In": "9 Te (6 at 3.53 and 3 at 3.60 Å)", "W": "6 W (2 at 2.65 and 4 at 2.74 Å) and 4 Te (1 at 2.86, 1 at 2.87 and 2 at 2.89 Å)", "Te": "4 W (1 at 2.86, 1 at 2.87 and 2 at 2.89 Å) and 3 In (2 at 3.53 and 1 at 3.60 Å)"}, "lowest_mixture_of_other_formulas": [{"formula": "In2Te3", "space_group": "Cc", "share_of_atoms": 0.357, "formation_energy_eV_per_atom": -0.42, "structure_is_from": "our own calculations"}, {"formula": "WTe2", "space_group": "Pmn2_1", "share_of_atoms": 0.321, "formation_energy_eV_per_atom": -0.115, "structure_is_from": "the Materials Project"}, {"formula": "W", "share_of_atoms": 0.321}], "energy_above_that_mixture_meV_per_atom": 106}, "notes_on_the_results": {"notes": ["Through its 9 Te, In shares faces with 2 In and 3 W, edges with 6 In and 6 W, and corners with 15 W. Through its 4 Te, W shares a face with 1 In, edges with 2 In and 4 W, and corners with 5 In and 4 W (W–Te–W 55 to 104°).", "The relaxed crystal is itself among the listed phases, one built by analogy with a form of InMo₃Te₃.", "No lower state came from starting with parallel spins.", "It has no gap, as the valence and conduction bands overlap, by at least 0.37 eV.", "With spin–orbit coupling it has no gap, as the valence and conduction bands overlap by at least 0.33 eV. Without it there is none, as they overlap by at least 0.37 eV. The two overlaps come from different k-points, so a change in them needn't all be the coupling's."], "on_the_method": {"known_error": "On compounds with a large volume per atom in our tests, it missed measured formation enthalpies by 0.06 eV per atom and volumes by 1.7% on average. Its competing phases and elements may have used any of our builds. Put on one zero, their energies agreed within 0.13 meV per atom in nine of ten, but about one magnetic run in fifty ended in another state."}}, "run_times": {"relaxation_and_ground_state": ["The learned potential PET-MAD, first guess at the structure, which DFT may not use (14 atoms): 14 s on 4 vCPUs (AMD EPYC).", "Our DFT code, r²SCAN+rVV10 single point, 3 runs (14 atoms): from 21 s (128 k-points, light settings) to 30 s (45 k-points, spin-polarised) on 4 vCPUs (Intel Xeon), summing to 80 s.", "Our DFT code, r²SCAN+rVV10 single point, 2 runs (14 atoms, 128 k-points, spin-polarised, light settings): 18 to 31 s each on 16 vCPUs (Intel Xeon).", "Our DFT code, r²SCAN+rVV10 relaxation, 2 runs (14 atoms): 9 s (297 k-points, 2 steps) and 16 s (63 k-points, 6 steps) on 16 vCPUs (Intel Xeon).", "Our DFT code, r²SCAN+rVV10 single point with band energies, 2 runs (14 atoms, 112 k-points): 8 s (bands at 58 k-points) and 60 s (bands at 287 k-points) on 16 vCPUs.", "Our DFT code, r²SCAN+rVV10 single point with band energies (14 atoms, 112 k-points, bands at 8 k-points): 18 s on 4 vCPUs (Intel Xeon).", "Our DFT code, r²SCAN+rVV10 single point with density of states (14 atoms, 63 k-points, 504-point k-mesh for the density of states): 27 s on 16 vCPUs (Intel Xeon).", "Our DFT code, r²SCAN+rVV10+SOC single point with density of states (14 atoms, 63 k-points, 504-point k-mesh for the density of states): 44 s on 16 vCPUs (Intel Xeon).", "Our DFT code, r²SCAN+rVV10+SOC single point with band energies (14 atoms, 63 k-points, bands at 9 k-points): 23 s on 16 vCPUs (Intel Xeon).", "Together these used 70 vCPU-minutes."]}}